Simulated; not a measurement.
{"formula": "Ga2TeS4", "space_group": "I4/m", "property": "point defect", "of": {"defect": "O on S's site"}, "method": {"name": "HSE06 supercell at one k-point, with the atoms held where r²SCAN+rVV10 left them after a search in PBEsol, and corrected for its size", "program": "VASP 6.6.1, with our DFT code for the band gap and the permittivities, and pydefect 0.10.1 for the correction", "known_error": "This sort of defect wasn't checked systematically, but donors' levels deeper than 0.1 eV were 0.3 eV from measured ones on average, and anion vacancies' 0.5 eV; it binds localised holes less deeply than our study in r²SCAN, by up to 2 eV in the widest gaps."}, "notes": ["Charges from +2 to −2 were calculated, in a supercell of 56 atoms whose images lie 11.9 Å apart. There, at one mean-value k-point, away from Γ, VASP relaxed 19 defect structures with PBEsol, and then, with r²SCAN+rVV10, the best at each charge that the defect held. A relaxation stops, often at its first step in the second functional, once it is predicted to gain under 4 meV more in the first or 8 meV in the second, and that gain is counted. One that runs out of steps may have up to 50 meV left. The size correction (after Kumagai and Oba) uses a static permittivity of 8 to 21 by axis.", "VASP then ran HSE06 on four of the defect's structures and on the perfect cell, with the atoms held. Those are the states that were stable in r²SCAN or might become so, and the hybrid hasn't tested any other charge. The valence-band top is the perfect cell's highest level, moved by r²SCAN's step from its k-point to the true top, and the gap of 2.6 eV is HSE06's by our DFT code. These values leave out spin–orbit coupling, which hardly changes the ground state's gap.", "An electron that might trap itself beside it wasn't sought. Only the nearest neighbours are listed, so longer bonds may be left out.", "The remaining notes are on the crystal's structure and ground state.", "The gap in r²SCAN+rVV10 is typically 20 to 30% too narrow, by our tests."], "caution": "Some of these results are doubtful; see the notes after them.", "structure": {"cell": {"a": 7.246, "c": 6.138}, "sites": [["Ga", "4d", 0, 0.5, 0.25], ["Te", "2a", 0, 0, 0], ["S", "8h", 0.1662, 0.333, 0]], "relaxed_in": "r²SCAN+rVV10", "starting_structure": "a calculated one from the Alexandria database"}, "values": {"host_band_gap_eV": 2.59, "stable_charges": null, "transition_levels": [{"charges": "0/-2", "above_valence_band_eV": null, "below_conduction_band_eV": null}]}, "ground_state": {"method": "r²SCAN+rVV10", "program": "our DFT code", "energy_above_hull_meV_per_atom": 8, "magnetic_order": "none"}, "notes_on_the_results": {"notes": ["The study in r²SCAN has these doubts. At a charge of −2, but for the move of the conduction-band bottom to HSE06's, electrons are bound hardly more deeply than in the perfect crystal, if at all, and may lie on the host. So that charge isn't counted. Whether a charge more negative than 0 is stable isn't known, since that turns on an energy that this method can't give. The hybrid ran only on its structures, so a level beside a charge of −2 isn't settled here either.", "As the Fermi level rises through the gap, the defect's charge seems to go from 0 to −2. (0/−2) isn't settled, and came out 2.05 eV above the valence-band top and 0.54 eV below the conduction-band bottom. It takes more than one electron at once (negative U), and there the charge −1 lies 0.34 eV higher. No positive state was found to be stable in the gap (though the crossing (+1/0) lies only 0.04 eV inside the valence band).", "Counting from the valence-band top, the study from r²SCAN+rVV10's energies, in the same gap, has (+1/0) at 0.04 eV; (0/−2) at 1.95 eV. That study's energy at a charge of +1 isn't plain r²SCAN's, whose self-interaction tends to spread a carrier. The trapped hole's energy is taken from its orbital, as calculated in the same structure without that carrier. Not all of that study's levels are settled.", "At a charge of 0, it has 2 Ga at 1.91 Å and 1 Te at 2.32 Å, where S had 2 Ga at 2.30 Å and 1 Te at 2.70 Å, and lies 0.7 Å off the site. At a charge of −2, it has 2 Ga at 1.87 Å and 1 Te at 2.27 Å, where S had 2 Ga at 2.30 Å and 1 Te at 2.70 Å, and lies 0.7 Å off the site, and one Te atom has moved 1.2 Å towards the defect's site.", "HSE06 often makes so wide a gap too narrow, by a few tenths of an eV or, in the widest, by over 2 eV, so levels may lie further from one edge or both than is given, and one just inside the true gap may be missed."]}, "run_times": {"this_property": ["Our DFT code, r²SCAN single point, 2 runs (7 atoms): 8 s (4×4×4 k-mesh) and 10 s (256 k-points) on 4 vCPUs (AMD EPYC).", "Our DFT code, r²SCAN single point with band energies, 4 runs (7 atoms, 4×4×4 k-mesh): from 7 s (bands at 36 k-points) to 12 s (bands at 79 k-points) on 4 vCPUs (AMD EPYC), summing to 35 s.", "Our DFT code, HSE06 single point with band energies (7 atoms, 4×4×4 k-mesh, bands at 4 k-points): 46 s on 16 vCPUs (AMD EPYC).", "Our DFT code, r²SCAN single point with band energies (7 atoms, 108 k-points, bands at 4 k-points): 7 s on 4 vCPUs (AMD EPYC).", "Our DFT code, r²SCAN DFPT Γ-point phonons, permittivity and Born charges with their ground state (7 atoms, 96 k-points, further k-points of its own for the field's response): 15 s on 16 vCPUs (AMD EPYC).", "pydefect, finite-size charge corrections, 48 runs: 2 to 5 s each on 4 vCPUs, summing to 2.2 min.", "Its runs, timed or not, include those on the perfect crystal, and the semilocal search for the defect's structures."]}}